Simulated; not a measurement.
{"formula": "Zr5Sn3P", "space_group": "P6_3/mcm", "property": "surface energy and work function", "of": {"face": "(0 0 0 1)", "terminations": ["Zr3Sn3, with Zr2P at 1.49 Å beneath it as cut", "Zr2P, with Zr3Sn3 at 1.49 Å beneath it as cut"]}, "method": {"name": "r²SCAN on a slab", "program": "dft", "known_error": "In our r²SCAN tests, work functions were 0.2 eV too low on average and up to 0.7 (37 faces of 16 crystals), and five elements' mean surface energies within 21% of measurement; compounds' are untested."}, "notes": ["The surface stress is rough: in our test on one face of a metal, it went from 0.8 to 1.9 N/m with the mesh and the thickness.", "The cut breaks 21.8 Zr–Zr (2.98 to 3.67 Å), 18.7 Zr–Sn (3.02 to 3.24 Å), 4.7 Sn–Sn (3.44 Å) and 4.7 Zr–P (2.61 Å) bonds per nm², for the two new faces together.", "The slab's two sides differ, so its energy and stress are their means, and any pair of numbers is in the order of the terminations.", "The slab is bare and stoichiometric. A learned potential (PET-OMat) chose its cut and starting positions, from which r²SCAN relaxed it, with its middle held. A reconstruction may have been missed, and no other thickness was tried.", "The values leave out spin–orbit coupling."], "structure": {"cell": {"a": 8.602, "c": 5.95}, "sites": [["Zr", "4d", "1/3", "2/3", 0], ["Zr", "6g", 0.25, 0, 0.25], ["Sn", "6g", 0.6004, 0, 0.25], ["P", "2b", 0, 0, 0]], "relaxed_in": "r²SCAN", "starting_structure": "a calculated one from the Materials Project", "slab": {"atoms": 36, "thickness_A": 11.9, "surface_cell": {"a": 8.6, "b": 8.6, "gamma": 120.0}}}, "values": {"mean_surface_energy_J_per_m2": 1.64, "work_function_eV": [4.06, 3.26], "mean_tensile_surface_stress_averaged_over_directions_N_per_m": 1.3, "outer_atoms_move_out_from_slab_middle_A": [{"Zr": -0.23, "Sn": 0.07}, {"Zr": -0.15, "P": 0.13}]}, "ground_state": {"method": "r²SCAN", "program": "dft", "energy_above_hull_meV_per_atom": 0, "magnetic_order": "none"}, "notes_on_the_results": {"notes": ["Another cut of this face gives 1.64 J/m².", "Another cut of this face gives 1.65 J/m², as the mean of its two sides."]}, "run_times": {"this_property": ["The learned potential PET-OMat, first guess at the structure, which DFT may not use (18 atoms): 14 s on 4 vCPUs (AMD EPYC).", "The learned potential PET-OMat, screening and relaxations of candidate slabs, 4 runs (at most 112 atoms): from 60 s (1 face) to 3.3 min (11 faces) on 16 vCPUs (AMD EPYC), summing to 7.5 min.", "r²SCAN relaxation in a fixed cell, 6 runs (cell with vacuum): from 33 s (36 atoms, 35 k-points, 5 steps) to 3.6 min (108 atoms, 12 k-points, 6 steps) on 16 vCPUs (AMD EPYC), summing to 11 min.", "r²SCAN single point, 11 runs: from 19 s (18 atoms, 539 k-points) to 4.0 min (108 atoms, 24 k-points, cell with vacuum) on 16 vCPUs (AMD EPYC), summing to 17 min.", "Together these used 9.5 vCPU-hours.", "These runs were for 6 cuts of its faces together."]}}